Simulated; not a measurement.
{"formula": "Mg6Ga5Sn", "space_group": "Cmmm", "property": "Bader charges", "method": {"name": "r²SCAN, with Bader's analysis of the density", "program": "our DFT code", "known_error": "In our tests on over 100 crystals, our DFT code's and VASP's mean charges of an element differed by 0.01 e in the median, and by about 0.3 e at most, in perchlorates, where our DFT code's match a calculation with all the electrons."}, "notes": ["Sites are numbered by element in the order of the structure's list, and are given only where an element's atoms differ by 0.05 e or more.", "A Bader charge is not an oxidation state: in a salt it's usually smaller, and in an alloy it also counts how the atoms share the space.", "Our own script averages the atoms' charges, and gives any maximum of the density on a bond between two like atoms of a non-metal or metalloid to those atoms.", "Electrons between the atoms, as in an electride, count as an atom's unless the density has a maximum there.", "The values leave out spin–orbit coupling."], "structure": {"cell": {"a": 4.345, "b": 13.055, "c": 8.168}, "sites": [["Mg", "4k", 0, 0, 0.238], ["Mg", "8n", 0, 0.3313, 0.2401], ["Ga", "2b", 0.5, 0, 0], ["Ga", "4i", 0, 0.1655, 0], ["Ga", "4j", 0, 0.174, 0.5], ["Sn", "2c", 0.5, 0, 0.5]], "relaxed_in": "r²SCAN", "starting_structure": "a calculated one from the Alexandria database"}, "values": {"mean_charges_e": {"Mg": 1.51, "Ga": -1.48, "Sn": -1.69}, "charges_of_unlike_sites_e": {"Ga1": -1.56, "Ga2": -1.65, "Ga3": -1.25}, "mean_basin_volumes_Å3": {"Mg": 6.9, "Ga": 30.5, "Sn": 37.8}}, "ground_state": {"method": "r²SCAN", "program": "our DFT code", "energy_above_hull_meV_per_atom": 74, "magnetic_order": "none"}, "notes_on_the_results": {"notes": ["The remaining notes are on the crystal's structure and ground state.", "The crystal's relaxation began in space group C2/m with 12 atoms in the primitive cell, and ended within 0.03 Å of the higher symmetry of space group Cmmm."]}, "run_times": {"this_property": ["Our DFT code, r²SCAN single point with Bader charges (12 atoms, 384 k-points): 11 s on 16 vCPUs (AMD EPYC)."]}}